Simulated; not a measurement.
{"formula": "SrCaTiO4", "space_group": "I4mm", "property": "refractive index and optical absorption", "method": {"name": "r²SCAN by independent particles, moved to HSE06's gap, without excitons, local fields, phonons or spin–orbit coupling", "program": "dft", "known_error": "In our tests on 54 crystals with direct gaps over 1.2 eV, it missed the refractive index measured below the gap by 3% on average, while Abbe numbers were about a quarter too high, and absorption near the edge was often only half the measured."}, "notes": ["The onsets share the error of HSE06's gap. In our tests on 25 oxides of early transition metals to which it gave 2 to 4 eV, HSE06 missed the measured gap, mostly an edge of absorption, by 0.4 eV on average, and was usually too wide.", "The remaining notes are on the crystal's structure and ground state.", "The gap in r²SCAN is typically 20 to 30% too narrow, by our tests."], "caution": "Some of these results are doubtful; see the notes after them.", "values": {"refractive_index_at_long_wavelengths": 2.06, "electronic_permittivity": 4.24, "refractive_index_at_589_nm": 2.12, "refractive_index_at_589_nm_by_polarisation": {"across c": 2.11, "along c": 2.14}, "birefringence_at_long_wavelengths": 0.036, "birefringence_at_589_nm": 0.038, "abbe_number": 24, "onset_of_direct_absorption_at_1_per_μm_eV": 4.48, "onset_above_band_gap_eV": 1.01, "onset_of_direct_absorption_at_10_per_μm_eV": 4.6, "direct_absorption_at_589_nm_per_μm": 0, "efficiency_of_an_ideal_solar_cell_0.5_μm_thick_by_direct_absorption_percent": 0.1}, "structure": {"cell": {"a": 3.854, "c": 12.252}, "sites": [["Sr", "2a", 0, 0, 0], ["Ca", "2a", 0, 0, 0.2915], ["Ti", "2a", 0, 0, 0.649], ["O", "2a", 0, 0, 0.4819], ["O", "2a", 0, 0, 0.806], ["O", "4b", 0, 0.5, 0.1496]], "relaxed_in": "r²SCAN", "starting_structure": "a calculated one from the Alexandria database"}, "ground_state": {"method": "r²SCAN", "program": "dft", "energy_above_hull_meV_per_atom": 53, "magnetic_order": "none"}, "notes_on_the_results": {"notes": ["Every transition is moved up by 1.10 eV, which makes the least direct gap 3.72 eV, as in HSE06. The band gap in HSE06 is 3.48 eV, and without phonons nothing is absorbed between the two.", "The transition across r²SCAN's least direct gap, at Γ, is weak: its Kane energy 2|p|²/m is 0.03 eV, as a mean over polarisations (0.05 across c and 0.00 along c). That is summed over the 3 transitions within about 0.03 eV of the lowest. The first transition at that point whose mean Kane energy is 1 eV or more lies 0.79 eV higher.", "Direct absorption that is under 1 per μm, but can still matter in a thick piece, begins at the least direct gap of 3.72 eV.", "Some polarisation reaches 1 per μm at 3.89 eV, but from 4.05 to 4.47 eV none does, and only at 4.55 eV do they all. By axis, it is first reached at 3.89 eV across c and 4.55 eV along c. In between, the strongest absorption falls back to 0.52 per μm, at 4.38 eV.", "Up to 11 eV, the mean ε₂, smoothed, has peaks of 6.6 at 5.4 eV, 4.1 at 7.5 eV and 5.8 at 9.3 eV.", "A weaker band lies below the main absorption, and the onset at 1 per μm may be either's."]}, "run_times": {"this_property": ["HSE06 single point with band energies (7 atoms, 147 k-points, bands at 5 k-points): 20 s on 16 vCPUs (AMD EPYC).", "r²SCAN single point with independent-particle optics, 2 runs (7 atoms, 200 k-points): 8 s (1 k-point for the optics, 27 empty bands) and 2.4 min (36 empty bands) on 4 vCPUs (AMD EPYC).", "Together these used 16 vCPU-minutes."]}}